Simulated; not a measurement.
{"formula": "MgMnPtO6", "space_group": "P-31c", "property": "orbital make-up of the electronic states", "method": {"name": "r²SCAN, with Löwdin's projections of the states", "program": "our DFT code", "known_error": "In our tests on 61 crystals, our DFT code and VASP agreed within 0.05 eV on a centre and 1 point on a share nine times in ten, but another choice of orbitals often changes a share by 10 to 60% of itself, and typically moves a centre by 0.1 eV, or by 0.3 for an early metal's d and 0.7 for a metal's p."}, "notes": ["Our DFT code projects the states on free atoms' orbitals, made orthogonal by Löwdin's method, and our own script averages over energy, so counts and shares are approximate.", "A shell's centre is the mean energy of the middle 80% of its filled states, over all its element's atoms, and its marks are the means around their 10% and 90% points. Its count includes its share of the bonds, so a formally empty shell has one too.", "What a shell has below the lowest energy that is counted, as in the 2s bands of N, O and F, is left out, so its count can be short.", "Energies are from the Fermi level, and states are counted down to −12 eV. A shell may have gaps between its marks, so its centre is a mean and needn't be a level. Weight in a distant band can pull a mark far out, and the centre too.", "Densities of states are of both spins, and are converged to about 5%, except beside narrow peaks and in dips. Those at the Fermi level are averaged over about 0.1 eV, so beside a steep edge they take in its tail.", "The rest of the states lies in shells that aren't named, such as most elements' outer s, or in no orbital, as between the atoms. Most metals' empty p shells aren't projected on, so their neighbours' counts and shares take in part of that weight.", "These states are calculated without spin–orbit coupling, which would split Pt 5d.", "The remaining notes are on the crystal's structure and ground state.", "Without a U, r²SCAN can turn an insulating oxide or halide with moments into a metal.", "r²SCAN can give a metal moments that are too large, or that the real one lacks, and can choose the wrong order."], "values": {"filled_shells": {"Mn 3d": {"electrons_per_atom": 4.8, "centre_eV": -3.89, "lower_mark_eV": -6.5, "upper_mark_eV": -1.4}, "Pt 5d": {"electrons_per_atom": 7.3, "centre_eV": -4.83, "lower_mark_eV": -7.2, "upper_mark_eV": -0.9}, "O 2p": {"electrons_per_atom": 4.9, "centre_eV": -3.49, "lower_mark_eV": -6.7, "upper_mark_eV": -0.9}}, "states_at_the_fermi_level_per_eV_per_atom": 0.4, "mean_states_per_eV_per_atom_in_ranges_from_the_fermi_level": {"−1.5 to 0 eV": 0.54, "−0.3 to 0 eV": 0.35, "0 to 0.3 eV": 0.38, "0 to 1.5 eV": 0.21}, "shares_at_the_fermi_level_percent": {"O 2p": 75, "Pt 5d": 15, "Mn 3d": 7, "the rest": 3}, "states_at_the_fermi_level_per_eV_per_atom_of_its_element": {"Mn 3d": 0.27, "Pt 5d": 0.56, "O 2p": 0.45}}, "structure": {"cell": {"a": 4.951, "c": 8.279}, "sites": [["Mg", "2c", "1/3", "2/3", 0.25], ["Mn", "2b", 0, 0, 0], ["Pt", "2d", "2/3", "1/3", 0.25], ["O", "12i", 0.0033, 0.3274, 0.6205]], "relaxed_in": "r²SCAN", "starting_structure": "a calculated one from the Alexandria database"}, "ground_state": {"method": "r²SCAN", "program": "our DFT code", "energy_above_hull_meV_per_atom": 210, "magnetic_order": "ferrimagnetic"}, "notes_on_the_results": {"notes": ["Within 1.5 eV of the Fermi level the density of states, per eV and atom and averaged over about 0.1 eV, is highest (0.69) at the lower end of that range. Unaveraged, it is under 0.002, as in a gap or a very light band, from about +0.82 to +1.12 eV."]}, "run_times": {"this_property": ["Our DFT code, r²SCAN single point with density of states (18 atoms, 320 k-points, 1,800-point k-mesh for the density of states, spin-polarised): 61 s on 16 vCPUs (AMD EPYC)."]}}